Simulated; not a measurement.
{"formula": "MgRh3In2", "space_group": "P-3m1", "property": "optical response and colour of a metal", "method": {"name": "r²SCAN", "program": "dft", "known_error": "In our tests on 21 metals, its reflectance near 633 nm missed the measured one by 4 percentage points in the median, but by 19 to 28 in copper, TiN and AuAl₂, and in an earlier test by 38 in VN."}, "notes": ["The spectrum is that of independent particles, without local fields or spin–orbit coupling. The free electrons' damping isn't calculated, but taken as 0.1 eV. The transitions between bands are smeared by 0.1 eV, and their lifetimes, which would smooth peaks and dips, are left out.", "A reflectance is a flat surface's at normal incidence, and the colour is that of its mirror reflection in daylight. They and ε are means over polarisations. The film is free-standing and has that mean ε, and the sunlight is AM1.5G. The sphere is far smaller than the wavelength, and a value for a range is a mean over photon energy.", "The lowest plasmon is taken as the first energy at which ε₁ rises through zero with an ε₂ under 2, or under 5 if that zero is sharp. The strongest peak of energy loss can lie far higher. Over 8 eV ε₁ often grazes zero, so the plasmon can be many eV wide, and another zero could have counted. Its energy hasn't been tested against measurement."], "caution": "The crystal's structure or ground state is in some doubt; see the notes after the results.", "structure": {"cell": {"a": 4.482, "c": 5.473}, "sites": [["Mg", "1a", 0, 0, 0], ["Rh", "1b", 0, 0, 0.5], ["Rh", "2d", "1/3", "2/3", 0.172], ["In", "2d", "1/3", "2/3", 0.6776]], "relaxed_in": "r²SCAN", "starting_structure": "a guess, made by putting other elements into another crystal's structure, and relaxing or resizing it with learned potentials"}, "values": {"unscreened_plasma_energy_of_free_electrons_eV": 4.35, "least_unscreened_plasma_energy_over_polarisations_eV": 3.42, "polarisation_of_plasmon_and_onset": "across c", "lowest_plasmon_eV": 15.07, "interband_onset_eV": null, "reflectance_percent": {"450 nm": 51, "550 nm": 54, "633 nm": 54, "650 nm": 54}, "permittivity_at_633_nm": {"ε1": -0.46, "ε2": 20}, "interband_ε2": {"0.5 eV": 36, "0.75 eV": 22, "1 eV": 25, "1.25 eV": 26, "1.5 eV": 22, "2 eV": 19, "3 eV": 9.7, "5 eV": 10}, "plasmonic_quality_−ε1/ε2_at_633_nm": 0.02, "colour_CIELAB": {"L*": 78, "a*": -1, "b*": 3, "C*": 3}, "sunlight_absorbed_by_an_opaque_piece_percent": 44, "daylight_through_a_10_nm_film_percent": 25, "width_of_hyperbolic_range_eV": 0.0, "absorption_of_a_small_sphere_in_water_um2_per_um3": {"400 to 700 nm": 19, "700 to 1350 nm": 5.9}, "mean_interband_ε2_from_800_to_2500_nm": 25}, "ground_state": {"method": "r²SCAN", "program": "dft", "energy_above_hull_meV_per_atom": 0, "magnetic_order": "none"}, "notes_on_the_results": {"notes": ["The free electrons' plasma energy is 4.35 eV (4.7 across c and 3.4 along c). The plasmon is given for light polarised across c, where the crystal conducts best. That polarisation's ε₁ first rises through zero at 0.91 eV, but with an ε₂ of 24 that is too damped to count as a plasmon. The lowest zero that is sharp, or has little loss, is the plasmon at 15.07 eV.", "Up to 8 eV, the mean ε₂ of the transitions between bands has a local peak of 11 at 5.0 eV. For light polarised across c, the ε₂ of the transitions between bands is already over 1 at 0.3 eV, the lowest energy that is looked at, so no onset is given. A clear window, in which it stays under 1 just above the plasmon, is looked for only where the plasmon lies under 5 eV.", "Between 0.5 and 5 eV, a small sphere of it in water absorbs with its most prominent peak at 3.81 eV, where its cross-section for each volume is 53 μm² per μm³ and ε is −0.27 + 5.8i. The sphere's plasmon needs ε₁ near −3.5 and a small ε₂.", "From 5.24 eV to 5.77 eV, ε₁ is negative for one polarisation and positive for another, and that is the widest of several such stretches. But to count as hyperbolic it has to be larger in size than ε₂ in both, and no such range is 0.05 eV wide. Within that stretch it comes nearest at 5.44 eV, where ε is 0.27 + 6.9i across c and −0.19 + 7.2i along c.", "The remaining notes are on the crystal's structure and ground state.", "Learned potentials relaxed some other structures of this formula and put them higher, and DFT didn't calculate them, so one may still be lower."]}, "run_times": {"this_property": ["r²SCAN single point with independent-particle optics (6 atoms, 800 k-points, 89 bands, k·p interpolation between the k-points): 70 s on 4 vCPUs (AMD EPYC)."]}}